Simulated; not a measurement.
{"formula": "AgBr", "space_group": "Fm-3m", "property": "relaxed structure and ground state", "method": {"name": "PBE+D3", "program": "dft", "in_general": "The crystal is relaxed with density functional theory in a plane-wave PAW code, using PBE+D3, with spin. That is PBE, a GGA functional, with the D3(BJ) correction for dispersion forces. DFT starts from a learned potential's guess (PET-MAD or PET-OMat) where that lies near the starting structure, and from the starting structure too where the guess goes far. A few collinear magnetic orders are tried wherever a moment survives, and the relaxation keeps the starting symmetry unless such an order lowers it. All this is at 0 K, for perfectly ordered crystals, without zero-point energy, spin–orbit coupling or a Hubbard U."}, "values": {"volume_Å3_per_atom": 23.54, "density_g_per_cm3": 6.62, "formation_energy_eV_per_atom": -0.282, "band_gap_eV": 0.67, "least_direct_gap_eV": 2.62, "magnetic_order": "none"}, "structure": {"cell": {"a": 5.732}, "sites": [["Ag", "4a", 0, 0, 0], ["Br", "4b", 0.5, 0.5, 0.5]], "relaxed_in": "PBE+D3", "starting_structure": "a measured one from the Crystallography Open Database", "before_relaxation": {"space_group": "Fm-3m", "cell": {"a": 5.772}, "sites": [["Ag", "4a", 0, 0, 0], ["Br", "4b", 0.5, 0.5, 0.5]]}}, "measured": ["Measured at an unlisted temperature: a = 5.772 Å (Hull and Keen, Physical Review B, 1999; COD 9011682). The relaxed volume is 2.1% smaller."], "notes_on_the_results": {"notes": ["Relaxed AgBr: space group Fm-3m, 2 atoms in the primitive cell, 23.54 Å³ per atom, 6.62 g/cm³", "Neighbours: Ag has 6 Br at 2.87 Å [AgBr₆ octahedron]. Br has 6 Ag at 2.87 Å.", "Formation energy: −0.282 eV per atom, from fcc Ag (space group Fm-3m) and solid Br₂ (space group Cmce).", "Magnetism: no moments. No lower state came from starting with parallel or opposed spins.", "Band gap (PBE+D3): 0.67 eV, indirect, from L to Γ. The least direct gap is 2.62 eV, at Γ."]}, "run_times": {"this_calculation": ["PBE+D3 single point, 5 runs: from 1 s (2 atoms, 6×6×6 k-mesh, spin-polarised) to 1 s (2 atoms, 9×9×9 k-mesh) on 4 vCPUs, summing to 5 s.", "PBE+D3 relaxation (2 atoms, 7×7×7 k-mesh, 4 steps): 2 s on 4 vCPUs (Intel Xeon).", "PBE+D3 single point with band energies, 2 runs (2 atoms, 8×8×8 k-mesh): 1 s (bands at 97 k-points) and 1 s (bands at 12 k-points) on 4 vCPUs (Intel Xeon).", "s-dftd3, D3 dispersion energies at several volumes (2 atoms): 1 s on 4 vCPUs (AMD EPYC).", "Together these used 40 vCPU-seconds."]}}